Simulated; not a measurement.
{"formula": "VMoS4", "space_group": "P-6m2", "property": "plasma frequency and Fermi velocity", "method": {"name": "r²SCAN+rVV10", "program": "The DFT code and BoltzTraP2 26.3.1", "known_error": "In our tests on 28 metals, its plasma frequencies missed the measured ones by 13% in the median and were mostly too high, most of all in the magnets Fe and FeSn, at 1.7 and 2.6 times the measured."}, "notes": ["BoltzTraP2 interpolated the bands from 425 irreducible k-points. The sums over the Fermi surface are at 300 K, without spin–orbit coupling. The plasma frequency is Drude's, unscreened. All electrons are taken to have one mean free path λ, which isn't calculated. Correlations that make electrons heavier are left out.", "These are the figures of the magnetic order that is given, and can change much with that order.", "The remaining notes are on the crystal's structure and ground state.", "r²SCAN+rVV10 can give a metal moments that are too large, or that the real one lacks, and can choose the wrong order."], "caution": "Some of these results are doubtful; see the notes after them.", "structure": {"cell": {"a": 3.174, "c": 12.288}, "sites": [["V", "1a", 0, 0, 0], ["Mo", "1d", "1/3", "2/3", 0.5], ["S", "2g", 0, 0, 0.3735], ["S", "2h", "1/3", "2/3", 0.1204]], "relaxed_in": "r²SCAN+rVV10", "starting_structure": "a calculated one from the Open Quantum Materials Database"}, "values": {"plasma_frequency_eV": 0.58, "rms_fermi_velocity_1e5_m_per_s": 1.32, "resistivity_times_mean_free_path_1e-16_ohm_m2": 227, "lowest_plasma_frequency_eV": 0.28, "highest_plasma_frequency_eV": 0.68, "resistivity_times_mean_free_path_along_best_axis_1e-16_ohm_m2": 162, "resistivity_times_mean_free_path_along_worst_axis_1e-16_ohm_m2": null, "spin_polarisation_of_current_percent": 4}, "ground_state": {"method": "r²SCAN+rVV10", "program": "dft", "energy_above_hull_meV_per_atom": 7, "magnetic_order": "ferromagnetic", "kind_of_order_is_decided_in_this_method": false}, "notes_on_the_results": {"notes": ["The plasma frequency is 0.68 eV in the ab plane and 0.28 along c, with a root mean square of 0.58.", "The resistivity times λ is 162 × 10⁻¹⁶ Ω m² in the ab plane and 1100 along c, with a harmonic mean of 227. A product of over 999 isn't given as a value, since it is only rough, and the k-mesh's noise can make it far too low.", "The mean plasma frequency is 0.42 eV for the majority spin and 0.40 eV for the minority spin, which add in squares. In these sums the two spins have 0.03 and 0.10 states per eV and atom, with root-mean-square velocities of 2.11 and 1.03 × 10⁵ m/s. With one relaxation time, the current's spin polarisation is 4%, in favour of the majority spin.", "In this method it has few carriers, whose number rests on a slight overlap of the bands, so these figures are only rough.", "The remaining notes are on the crystal's structure and ground state.", "The magnetic order is undecided, since the lowest states are too close to rank with confidence.", "The ground state's bands, in r²SCAN+rVV10, touch or overlap only slightly, and that functional can close a real gap."]}, "run_times": {"this_property": ["r²SCAN+rVV10 single point with band energies, 5 runs (6 atoms, 1,024 k-points, spin-polarised): from 11 s (bands at 81 k-points) to 19 s (bands at 320 k-points) on 16 vCPUs (AMD EPYC), summing to 76 s.", "BoltzTraP2, band interpolation and Boltzmann transport, 3 runs (6 atoms, 5 bands): from 4 s (81 irreducible k-points) to 5 s (425 irreducible k-points) on 4 vCPUs (AMD EPYC), summing to 13 s.", "Together these used 21 vCPU-minutes."]}}